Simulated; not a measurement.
{"formula": "TeI4", "space_group": "I4_1/amd", "property": "the band gap in LAK, TASK, mTASK or HLE17, semilocal stand-ins for a hybrid", "method": {"name": "a meta-GGA made for gaps, starting from the crystal as relaxed in r²SCAN+rVV10", "program": "VASP 6.6.1", "settings": {"functional": "LAK"}, "run_in": "LAK", "in_general": "Each meta-GGA is self-consistent on the ground state's structure and magnetic order, without spin–orbit coupling. Against measured gaps, our mean signed errors for s–p semiconductors and for insulators over 4.5 eV were: TASK +0.1 and −0.5 eV, mTASK +0.4 and +0.5, LAK −0.2 and −2.4, HLE17 −0.3 and −1.7, and r²SCAN −0.6 and −2.5. All were low for oxides with empty d shells, and TASK averaged −0.7 in oxides and fluorides. VASP gives the levels, and our own scripts find the band edges. Any check in GPAW calls Libxc through a wrapper of our own for LAK and HLE17, and makes some of its PAW files afresh."}, "values": {"band_gap_in_LAK_in_eV": 1.86, "excess_of_the_least_direct_gap_over_the_band_gap_in_LAK_in_eV": 0.02}, "structure": {"origin_choice": 2, "cell": {"a": 16.895, "c": 11.79}, "sites": [["Te", "16h", 0, 0.1106, 0.229], ["I", "16h", 0, 0.12, 0.5051], ["I", "16h", 0, 0.1261, -0.005], ["I", "32i", 0.1237, 0.0015, 0.2399]], "relaxed_in": "r²SCAN+rVV10", "starting_structure": "a calculated one from the Materials Project"}, "notes_on_the_results": {"notes": ["Band gap in LAK, by VASP, on the structure that r²SCAN+rVV10 gave: 1.86 eV, indirect, from a point near k = (0.07, 0, 0.36) to a point near k = (0, 0, 0.53). At their nearest, the two edges' k-points lie 0.10 Å⁻¹ apart. The least direct gap is 1.88 eV, at a point near k = (0, 0, 0.47). Here k is in the reciprocal axes of the conventional cell.", "Band gap in r²SCAN+rVV10 itself, by our DFT code in the ground state: 1.75 eV, indirect, from the zone-boundary point k = (0.5, 0, 0.5) to a point near k = (0, 0, 0.53)."]}, "run_times": {"this_calculation": ["VASP, LAK ground state and band-edge search (40 atoms, 2×2×2 k-mesh): 72 min on 16 vCPUs (AMD EPYC)."]}}